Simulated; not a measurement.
{"material": "Sc₃In on ZnO(10-10)", "family": "contacts to zinc oxide and gallium oxide", "design": {"semiconductor": "ZnO", "face": "(10-10)", "contact": "Sc3In"}, "name": "Sc₃In on ZnO(10-10)", "semiconductor": "ZnO", "semiconductor_face": "(10-10)", "contact": "Sc3In", "contact_structure": "relaxed from COD 2310365", "contact_space_group": "P6_3/mmc", "spin": "none, so any magnetic order is left out", "terminating_element": null, "segregated_element": null, "method": "Periodic cells of alternating semiconductor and contact, each with two interfaces and its own orientation of the contact, which takes the strain. The learned potential PET-MAD chose each cell's endings and arrangement. Our DFT code then relaxed all but the semiconductor's middle in r²SCAN (PAW, 480 eV). A barrier joins r²SCAN's Fermi level to the bulk's HSE06 band edges through the electrostatic potential in that middle, with spin–orbit coupling in the valence edge. It and the interface energy are means of the cell's two interfaces. The interface energy is against the bulk semiconductor and the strained contact, whose strain energy is the learned potential's, at the chemical potentials given, which are in the middle of any range that is left free, and against the pure element for any added atoms. That with no reservoir has each cell at the potentials that favour it least, of those that the two crystals allow. A relaxation has settled once its forces are under 0.12 eV/Å and the next step promises under 0.03 eV, or once they are under 0.35 eV/Å and two steps have gained under 0.03 eV.", "check_against_measurements": {"summary": "This method failed its comparison with measurements on such contacts. Against published electron barriers of 28 contacts on ZnO and β-Ga₂O₃, it was 0.57 eV off (root mean square), and 0.28 eV too low on average. The difference between two contacts was 0.75 eV off, which is worse than the 0.25 eV of predicting none, as it makes barriers vary with the metal far more than measured ones do. Compounds and interface energies are unchecked. That comparison came before the search was made to favour stoichiometric faces, and a rerun of most of its cases was still worse than predicting none. The calculated gaps of ZnO and β-Ga₂O₃ are only 2.50 and 4.19 eV, against a measured 3.35 (as quoted in Allen's thesis, University of Canterbury, 2008) and 4.88 (as quoted by Mock et al., Physical Review B 96, 245205, 2017), so hole barriers are probably too low. So these values are this method's, and aren't known to be a real contact's.", "properties": {}}, "notes": ["every interface is clean and at 0 K; the search lets the outer 3 to 4 Å of each crystal mix, which for a reactive metal can take up most or all of the contact, as that may be only 11 Å thick", "the search is short and can miss the lowest arrangement, and the barriers have no image lowering or band bending", "the k-mesh is shifted to leave out the zone's centre, so states at a band's very edge aren't sampled; a negative barrier means that the Fermi level lies in the band, and its size is rough", "VASP supplied the band edges' small steps from the k-mesh to the true extrema, and the spin–orbit shift", "in choosing the cells, any more or less O than a stoichiometric face has was priced at whichever end of the semiconductor's range of chemical potentials favours it least"], "caution": "Some of these results are doubtful; see the notes after them.", "electron_barrier_eV": -0.3, "hole_barrier_eV": 2.8, "hse06_band_gap_eV": 2.5, "interface_energy_J_per_m2": -6.3, "interface_energy_with_no_reservoir_J_per_m2": -4.3, "values_are": "means over the cells", "cells_without_a_result": 0, "barrier_standard_error_eV": 0.22, "barrier_standard_error_is": "from the difference between a cell's two interfaces", "chemical_potentials_against_the_elements_eV": {"Zn": -1.64, "O": -1.64, "Sc": -0.24, "In": -0.73}, "cells": [{"contact_face": "(10-10)", "contact_strains_percent": [0.9, 0.7], "area_angstrom2": 33.8, "formula": "In6O36Sc18Zn30", "electron_barrier_eV": -0.15, "hole_barrier_eV": 2.65, "interface_energy_J_per_m2": -6.75, "rough_electron_barriers_at_the_semiconductors_upper_and_lower_faces_from_the_field_in_its_middle_eV": [-0.31, 0.0], "k_mesh": [6, 4, 1], "largest_force_eV_per_angstrom": 0.125, "relaxation_settled": true, "thickest_mixed_layer_angstrom": 3.8, "contact_atoms": 24, "contact_atoms_over_3.6_angstrom_from_the_semiconductors": 9, "structure_from_the_learned_potential": {"lattice_angstrom": [[0.0, 5.226, 0.0], [-6.478, 0.0, 0.0], [0.808, -2.412, 39.274]], "species": ["In", "In", "Zn", "Sc", "Sc", "O", "O", "O", "Sc", "Sc", "O", "O", "Zn", "O", "Zn", "Zn", "O", "Zn", "O", "O", "O", "Zn", "Zn", "Zn", "O", "Zn", "O", "Zn", "O", "Zn", "O", "Zn", "O", "Zn", "O", "Zn", "O", "Zn", "O", "Zn", "O", "Zn", "O", "Zn", "O", "Zn", "O", "Zn", "O", "Zn", "O", "Zn", "O", "Zn", "O", "Zn", "Zn", "O", "O", "Zn", "O", "O", "Zn", "Zn", "O", "Zn", "O", "Sc", "Sc", "Zn", "O", "O", "O", "Sc", "In", "Sc", "O", "In", "Sc", "Sc", "Sc", "Sc", "Sc", "In", "In", "Sc", "Sc", "Sc", "Sc", "Sc"], "cartesian_positions_angstrom": [[-0.951, 3.246, -15.488], [-4.003, 3.345, -15.38], [-4.375, 1.176, -13.6], [-6.03, 4.108, -13.09], [-2.703, 3.232, -12.079], [-1.14, 4.608, -12.069], [-3.278, 1.322, -11.911], [-4.5, 4.107, -11.849], [-4.669, 0.455, -10.557], [-1.641, 0.655, -10.519], [-1.735, 2.661, -10.254], [-6.39, 0.519, -9.476], [-6.113, 2.689, -9.344], [-3.154, 5.208, -9.398], [-3.597, 2.964, -9.24], [-6.47, 5.193, -7.506], [-0.024, 3.222, -7.5], [-3.22, 5.189, -7.354], [-3.243, 3.211, -7.354], [-4.873, 0.614, -6.572], [-1.581, 0.614, -6.566], [-1.601, 2.592, -6.52], [-4.9, 2.593, -6.494], [-4.862, 0.006, -4.649], [-4.864, 3.254, -4.668], [-1.614, -0.002, -4.647], [-1.616, 3.246, -4.676], [0.0, 2.62, -3.74], [0.0, 0.64, -3.74], [-3.239, 2.62, -3.74], [-3.239, 0.64, -3.74], [-3.239, 0.008, -1.87], [-3.239, 3.253, -1.87], [0.0, 0.008, -1.87], [0.0, 3.253, -1.87], [-4.858, 2.62, -0.935], [-4.858, 0.64, -0.935], [-1.619, 2.62, -0.935], [-1.619, 0.64, -0.935], [-1.619, 0.008, 0.935], [-1.619, 3.253, 0.935], [-4.858, 0.008, 0.935], [-4.858, 3.253, 0.935], [-3.239, 2.62, 1.87], [-3.239, 0.64, 1.87], [0.0, 2.62, 1.87], [0.0, 0.64, 1.87], [0.0, 0.008, 3.74], [0.0, 3.253, 3.74], [-3.239, 0.008, 3.74], [-3.239, 3.253, 3.74], [-1.616, 2.61, 4.646], [-1.617, 0.628, 4.703], [-4.861, 2.619, 4.635], [-4.86, 0.643, 4.668], [-4.891, 5.209, 6.487], [-1.602, 5.212, 6.555], [-4.878, 3.232, 6.541], [-1.598, 3.23, 6.556], [-3.239, 2.583, 7.368], [-3.252, 0.612, 7.437], [-6.465, 0.604, 7.512], [0.004, 2.585, 7.468], [-3.769, 0.086, 9.228], [-3.307, 3.261, 9.266], [-6.256, 0.147, 9.442], [0.037, 3.194, 9.421], [-1.706, 3.195, 10.448], [-4.821, 2.619, 10.503], [-1.291, 0.604, 11.225], [-3.027, 1.809, 11.571], [-2.198, 4.299, 12.165], [-4.77, 3.609, 12.239], [-4.015, 0.164, 12.328], [0.038, 1.537, 13.266], [-3.016, 2.832, 13.332], [-3.257, 0.943, 14.269], [-0.071, 3.676, 15.128], [-4.814, 0.938, 15.634], [-1.726, 0.924, 15.646], [-4.887, 3.559, 17.614], [-1.699, 3.554, 17.634], [-3.307, 0.945, 18.546], [-0.041, 0.966, 18.513], [-3.281, 3.567, 20.425], [-0.039, 3.585, 20.364], [-1.697, 0.96, 21.202], [-4.875, 0.965, 21.272], [-1.656, 3.508, 23.286], [-4.895, 3.526, 23.387]]}, "structure_relaxed_in_r2scan": {"lattice_angstrom": [[0.0, 5.226, 0.0], [-6.478, 0.0, 0.0], [0.982, -2.458, 39.278]], "species": ["In", "In", "Zn", "Sc", "Sc", "O", "O", "O", "Sc", "Sc", "O", "O", "Zn", "O", "Zn", "Zn", "O", "Zn", "O", "O", "O", "Zn", "Zn", "Zn", "O", "Zn", "O", "Zn", "O", "Zn", "O", "Zn", "O", "Zn", "O", "Zn", "O", "Zn", "O", "Zn", "O", "Zn", "O", "Zn", "O", "Zn", "O", "Zn", "O", "Zn", "O", "Zn", "O", "Zn", "O", "Zn", "Zn", "O", "O", "Zn", "O", "O", "Zn", "Zn", "O", "Zn", "O", "Sc", "Sc", "Zn", "O", "O", "O", "Sc", "In", "Sc", "O", "In", "Sc", "Sc", "Sc", "Sc", "Sc", "In", "In", "Sc", "Sc", "Sc", "Sc", "Sc"], "cartesian_positions_angstrom": [[-1.072, 3.421, -15.466], [-4.101, 3.436, -15.351], [-4.444, 1.219, -13.535], [-6.005, 4.086, -13.052], [-2.664, 3.23, -12.105], [-1.097, 4.537, -12.0], [-3.217, 1.312, -11.898], [-4.463, 4.085, -11.806], [-4.66, 0.475, -10.592], [-1.627, 0.664, -10.544], [-1.744, 2.667, -10.184], [-6.372, 0.533, -9.459], [-6.157, 2.697, -9.34], [-3.152, 5.224, -9.399], [-3.585, 2.997, -9.256], [-6.455, 5.215, -7.53], [-0.014, 3.248, -7.467], [-3.214, 5.216, -7.388], [-3.24, 3.239, -7.336], [-4.86, 0.628, -6.558], [-1.572, 0.628, -6.563], [-1.598, 2.607, -6.529], [-4.889, 2.609, -6.506], [-4.862, 0.005, -4.668], [-4.864, 3.255, -4.651], [-1.613, 0.002, -4.671], [-1.616, 3.252, -4.658], [0.0, 2.62, -3.74], [0.0, 0.64, -3.74], [-3.239, 2.62, -3.74], [-3.239, 0.64, -3.74], [-3.239, 0.008, -1.87], [-3.239, 3.253, -1.87], [0.0, 0.008, -1.87], [0.0, 3.253, -1.87], [-4.858, 2.62, -0.935], [-4.858, 0.64, -0.935], [-1.619, 2.62, -0.935], [-1.619, 0.64, -0.935], [-1.619, 0.008, 0.935], [-1.619, 3.253, 0.935], [-4.858, 0.008, 0.935], [-4.858, 3.253, 0.935], [-3.239, 2.62, 1.87], [-3.239, 0.64, 1.87], [0.0, 2.62, 1.87], [0.0, 0.64, 1.87], [0.0, 0.008, 3.74], [0.0, 3.253, 3.74], [-3.239, 0.008, 3.74], [-3.239, 3.253, 3.74], [-1.616, 2.607, 4.663], [-1.621, 0.627, 4.685], [-4.861, 2.618, 4.656], [-4.86, 0.641, 4.658], [-4.9, 5.208, 6.492], [-1.642, 5.2, 6.551], [-4.889, 3.227, 6.546], [-1.62, 3.217, 6.557], [-3.254, 2.583, 7.419], [-3.273, 0.612, 7.436], [-6.498, 0.6, 7.459], [-0.013, 2.579, 7.491], [-3.842, 0.057, 9.234], [-3.304, 3.287, 9.293], [-6.403, 0.094, 9.381], [0.02, 3.162, 9.416], [-1.712, 3.14, 10.516], [-4.827, 2.584, 10.545], [-1.154, 0.568, 11.372], [-3.041, 1.773, 11.553], [-2.171, 4.279, 12.171], [-4.765, 3.664, 12.174], [-3.964, 0.163, 12.443], [0.132, 1.63, 13.304], [-3.072, 2.8, 13.358], [-3.165, 0.948, 14.338], [0.016, 3.747, 15.13], [-4.751, 0.998, 15.659], [-1.649, 0.968, 15.681], [-4.818, 3.607, 17.626], [-1.63, 3.605, 17.615], [-3.245, 0.986, 18.576], [0.021, 1.002, 18.534], [-3.232, 3.608, 20.462], [0.031, 3.615, 20.366], [-1.652, 1.006, 21.22], [-4.816, 1.003, 21.311], [-1.598, 3.599, 23.288], [-4.855, 3.622, 23.492]]}}, {"contact_face": "(0001)", "contact_strains_percent": [0.7, -6.2], "area_angstrom2": 33.8, "formula": "In7O34Sc23Zn30", "electron_barrier_eV": -0.44, "hole_barrier_eV": 2.94, "interface_energy_J_per_m2": -5.84, "rough_electron_barriers_at_the_semiconductors_upper_and_lower_faces_from_the_field_in_its_middle_eV": [-0.86, -0.03], "k_mesh": [6, 6, 1], "largest_force_eV_per_angstrom": 0.084, "relaxation_settled": true, "thickest_mixed_layer_angstrom": 4.8, "contact_atoms": 30, "contact_atoms_over_3.6_angstrom_from_the_semiconductors": 14, "structure_from_the_learned_potential": {"lattice_angstrom": [[3.239, 5.226, 0.0], [-3.239, 5.226, 0.0], [-0.281, 0.631, 42.897]], "species": ["Sc", "In", "Sc", "Sc", "O", "In", "Sc", "Sc", "O", "O", "Zn", "Sc", "Sc", "Zn", "Zn", "O", "O", "O", "O", "Zn", "Zn", "O", "O", "Zn", "Zn", "Zn", "O", "Zn", "O", "Zn", "O", "Zn", "O", "Zn", "O", "Zn", "O", "Zn", "O", "Zn", "O", "Zn", "O", "Zn", "O", "Zn", "O", "Zn", "O", "Zn", "O", "Zn", "O", "Zn", "O", "Zn", "O", "Zn", "Zn", "O", "O", "Zn", "O", "O", "Zn", "Zn", "Zn", "O", "O", "Sc", "O", "Sc", "O", "Sc", "O", "Sc", "In", "Zn", "Sc", "Sc", "Sc", "In", "In", "Sc", "Sc", "Sc", "In", "Sc", "Sc", "Sc", "In", "Sc", "Sc", "Sc"], "cartesian_positions_angstrom": [[1.156, 2.034, -16.256], [1.242, 7.246, -16.225], [2.853, 4.606, -16.113], [-0.461, 4.693, -15.77], [-2.124, 5.591, -15.05], [1.47, 3.624, -13.709], [0.212, 0.862, -13.25], [0.945, 8.216, -12.309], [1.836, 6.47, -12.131], [-1.965, 4.923, -12.069], [1.539, 2.916, -11.232], [1.656, 5.534, -10.395], [-1.586, 5.479, -10.206], [0.229, 8.044, -9.473], [-0.212, 2.873, -9.476], [0.096, 5.867, -9.237], [-0.021, 0.63, -9.239], [-0.004, 8.444, -7.536], [-0.014, 3.223, -7.513], [-0.013, 10.405, -7.341], [0.022, 5.18, -7.332], [-1.617, 5.844, -6.526], [1.626, 5.854, -6.488], [-1.627, 7.821, -6.58], [1.61, 7.83, -6.547], [1.62, 5.204, -4.608], [1.62, 3.229, -4.712], [-1.619, 5.223, -4.627], [-1.621, 3.247, -4.693], [0.0, 2.62, -3.74], [0.0, 0.64, -3.74], [0.0, 7.846, -3.74], [0.0, 5.866, -3.74], [0.0, 0.008, -1.87], [0.0, 8.479, -1.87], [0.0, 5.233, -1.87], [0.0, 3.253, -1.87], [1.619, 2.62, -0.935], [-1.619, 5.866, -0.935], [-1.619, 2.62, -0.935], [1.619, 5.866, -0.935], [-1.619, 5.233, 0.935], [-1.619, 3.253, 0.935], [1.619, 5.233, 0.935], [1.619, 3.253, 0.935], [0.0, 7.846, 1.87], [0.0, 5.866, 1.87], [0.0, 2.62, 1.87], [0.0, 0.64, 1.87], [0.0, 5.233, 3.74], [0.0, 3.253, 3.74], [0.0, 0.008, 3.74], [0.0, 8.479, 3.74], [-1.633, 2.612, 4.623], [1.622, 5.862, 4.685], [1.633, 2.607, 4.628], [-1.622, 5.858, 4.691], [1.611, 5.206, 6.506], [-1.604, 5.163, 6.512], [-1.648, 3.189, 6.575], [1.654, 3.229, 6.581], [0.008, 2.447, 7.133], [-0.04, 5.836, 7.456], [0.037, 0.564, 7.47], [0.001, 7.823, 7.585], [0.52, 5.18, 9.177], [2.861, 5.201, 9.323], [0.062, 8.424, 9.513], [-0.373, 3.822, 10.239], [1.628, 7.437, 10.664], [0.499, 1.155, 10.696], [1.601, 2.868, 10.733], [-0.216, 6.763, 11.535], [-1.312, 5.081, 11.727], [-1.713, 3.232, 12.392], [0.212, 7.48, 13.472], [1.319, 4.412, 13.633], [0.522, 1.268, 14.003], [-0.795, 5.24, 15.74], [2.462, 5.353, 16.207], [1.002, 2.701, 16.295], [0.918, 7.908, 16.403], [0.996, 4.426, 18.883], [-0.665, 1.875, 18.928], [-2.262, 4.484, 18.778], [-0.606, 7.029, 18.848], [0.977, 7.89, 21.488], [2.598, 5.233, 21.481], [1.005, 2.632, 21.5], [-0.619, 5.231, 21.494], [0.981, 4.425, 24.105], [-0.676, 1.834, 24.052], [-2.237, 4.468, 24.177], [-0.619, 7.051, 24.172]]}, "structure_relaxed_in_r2scan": {"lattice_angstrom": [[3.239, 5.226, 0.0], [-3.239, 5.226, 0.0], [-0.265, 0.641, 42.858]], "species": ["Sc", "In", "Sc", "Sc", "O", "In", "Sc", "Sc", "O", "O", "Zn", "Sc", "Sc", "Zn", "Zn", "O", "O", "O", "O", "Zn", "Zn", "O", "O", "Zn", "Zn", "Zn", "O", "Zn", "O", "Zn", "O", "Zn", "O", "Zn", "O", "Zn", "O", "Zn", "O", "Zn", "O", "Zn", "O", "Zn", "O", "Zn", "O", "Zn", "O", "Zn", "O", "Zn", "O", "Zn", "O", "Zn", "O", "Zn", "Zn", "O", "O", "Zn", "O", "O", "Zn", "Zn", "Zn", "O", "O", "Sc", "O", "Sc", "O", "Sc", "O", "Sc", "In", "Zn", "Sc", "Sc", "Sc", "In", "In", "Sc", "Sc", "Sc", "In", "Sc", "Sc", "Sc", "In", "Sc", "Sc", "Sc"], "cartesian_positions_angstrom": [[1.233, 2.035, -16.207], [1.238, 7.247, -16.149], [2.879, 4.645, -16.085], [-0.461, 4.647, -15.8], [-2.096, 5.608, -15.035], [1.436, 3.73, -13.655], [0.226, 0.924, -13.223], [0.941, 8.234, -12.305], [1.826, 6.474, -12.113], [-1.973, 4.932, -12.084], [1.551, 2.886, -11.229], [1.652, 5.484, -10.419], [-1.589, 5.516, -10.23], [0.233, 8.056, -9.489], [-0.24, 2.879, -9.499], [0.099, 5.882, -9.231], [-0.033, 0.622, -9.238], [-0.006, 8.444, -7.527], [-0.014, 3.226, -7.508], [-0.015, 10.406, -7.365], [0.022, 5.184, -7.366], [-1.617, 5.84, -6.527], [1.624, 5.853, -6.49], [-1.628, 7.818, -6.595], [1.611, 7.831, -6.559], [1.62, 5.203, -4.626], [1.619, 3.227, -4.707], [-1.619, 5.224, -4.644], [-1.621, 3.246, -4.689], [0.0, 2.62, -3.74], [0.0, 0.64, -3.74], [0.0, 7.846, -3.74], [0.0, 5.866, -3.74], [0.0, 0.008, -1.87], [0.0, 8.479, -1.87], [0.0, 5.233, -1.87], [0.0, 3.253, -1.87], [1.619, 2.62, -0.935], [-1.619, 5.866, -0.935], [-1.619, 2.62, -0.935], [1.619, 5.866, -0.935], [-1.619, 5.233, 0.935], [-1.619, 3.253, 0.935], [1.619, 5.233, 0.935], [1.619, 3.253, 0.935], [0.0, 7.846, 1.87], [0.0, 5.866, 1.87], [0.0, 2.62, 1.87], [0.0, 0.64, 1.87], [0.0, 5.233, 3.74], [0.0, 3.253, 3.74], [0.0, 0.008, 3.74], [0.0, 8.479, 3.74], [-1.633, 2.613, 4.636], [1.621, 5.863, 4.686], [1.635, 2.613, 4.648], [-1.621, 5.862, 4.687], [1.605, 5.223, 6.519], [-1.604, 5.167, 6.518], [-1.642, 3.194, 6.578], [1.656, 3.241, 6.593], [0.014, 2.462, 7.168], [-0.046, 5.846, 7.476], [0.037, 0.573, 7.476], [0.006, 7.827, 7.587], [0.525, 5.183, 9.199], [2.894, 5.176, 9.324], [0.077, 8.418, 9.514], [-0.388, 3.835, 10.26], [1.647, 7.44, 10.698], [0.498, 1.159, 10.681], [1.598, 2.87, 10.732], [-0.23, 6.773, 11.524], [-1.347, 5.084, 11.766], [-1.695, 3.208, 12.407], [0.21, 7.457, 13.472], [1.314, 4.407, 13.574], [0.524, 1.187, 14.044], [-0.787, 5.248, 15.802], [2.439, 5.329, 16.193], [0.985, 2.666, 16.322], [0.915, 7.912, 16.37], [0.982, 4.449, 18.858], [-0.663, 1.897, 18.94], [-2.25, 4.511, 18.759], [-0.58, 7.076, 18.87], [0.967, 7.87, 21.501], [2.562, 5.183, 21.476], [0.991, 2.58, 21.508], [-0.595, 5.182, 21.496], [0.975, 4.444, 24.148], [-0.675, 1.86, 24.072], [-2.24, 4.469, 24.161], [-0.597, 7.08, 24.177]]}}], "notes_on_the_results": {"notes": ["in cells 1 and 2 one or more of the contact's atoms have at least four O neighbours, as in their oxide, which the mixed layer's thickness can miss; the barrier is that of this reacted interface", "in cells 1 and 2 the two interfaces together hold much more O than the semiconductor's formula gives, as the search could add and remove atoms; a real contact with less O to draw on could have another barrier", "at electron barriers under 0.37 eV the Fermi level is inside r²SCAN's own conduction band, whose electrons may hold the barrier up", "in all of its cells the two crystals have mixed, so the interface isn't abrupt: the barrier there is that of the mixed layer found, and not of the contact's own crystal and face, and the interface energy includes the heat of that reaction, as far as this thin cell and short search let it go", "the search could add or remove atoms at the chemical potentials given, as if from a reservoir, and the interface energy includes what that gained; had the two crystals been their only source, with pure elements left over, the same cells would give −4.30 J/m², or less if those elements reacted in turn"]}, "run_times": ["structure search with the learned potential PET-MAD, 2 runs (90 to 94 atoms): 351 to 430 s each on 16 vCPUs (AMD EPYC).", "r²SCAN relaxation in our DFT code, 2 runs (90 to 94 atoms): 188 to 195 s each on 16 vCPUs (AMD EPYC, Intel Xeon).", "r²SCAN single point in our DFT code (90 atoms): 168 s on 16 vCPUs (AMD EPYC).", "r²SCAN single point in our DFT code (94 atoms): 132 s on 16 vCPUs (AMD EPYC)."]}